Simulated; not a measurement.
{"reaction": "Mg(OiPr)2 → Mg(OiPr) + OiPr", "what": "Loss of OiPr from diisopropoxomagnesium as a radical, in the gas", "ligands": {"OiPr": "isopropoxo"}, "about": "Each species is calculated as one uncharged molecule in vacuum, in its lowest form found, whatever its form in a real solid, liquid or vapour. Molecules are chosen to fill series, and some have never been made.", "series": ["Loss of OiPr from M(OiPr)2 as a radical, in the gas", "Loss of X from MgX2 as a radical, in the gas", "Loss of OiPr from Mg(OiPr)Z as a radical, in the gas"], "method": {"program": "The DFT code, in Gaussian basis sets, with all electrons and scalar relativity (X2C).", "structures": "Shapes, conformers and spins were searched with the learned potential OrbMol-v2. The lowest few of each spin were then relaxed in PBE0-D3(BJ), which also gave the harmonic vibrations. That used x2c-TZVPPall on C and H, and the energies' basis on other atoms.", "energies": "Single points on those structures, each with a search for lower electronic states, in x2c-TZVPPall (quadruple zeta from K on) with added diffuse functions, and with no counterpoise correction. Open shells are unrestricted, and so is a singlet where that lowers it. Each species has the spin that is lowest in ωB97M-V, which is the main method. ωB97M(2) is a double hybrid.", "CCSD(T)": "On restricted Hartree–Fock orbitals, in x2c-TZVPPall, plus MP2's change on going to x2c-QZVPPall with added diffuse functions. Hf to Hg instead have cc-pwCVTZ-PP and cc-pwCVQZ-PP, with core potentials. The valence is correlated, with any shells just under it, and the rest is frozen. It isn't extrapolated to a complete basis.", "thermal_terms": "An ideal gas at 1 bar, of rigid rotors with PBE0-D3(BJ)'s unscaled harmonic vibrations. The entropy of modes under about 100 cm⁻¹ is damped by Grimme's formula. Only one conformer counts, so entropies and free energies of floppy molecules are rough. All the methods share these terms, and the spin–orbit shift.", "charges_and_bond_orders": "Intrinsic charges and spin populations come from the DFT code's own form of intrinsic atomic orbitals, and bond orders are Wiberg–Mayer indices in similar orbitals.", "spin_orbit_coupling": "Only degenerate radicals' first-order lowering is counted, from their PBE0 orbitals, or for a free atom from the DFT code's built-in PBE atom."}, "check_against_measurements": "This reaction counts as unchecked, as the check had too few cases like it. On 36 measured main-group bond enthalpies (nearly all to H, halogens or alkyls, and none of them to Ga or In), ωB97M-V is off by a mean of 10 kJ/mol (3.1%), and passes the marks that were set beforehand.", "check_of_the_search": "Of 139 random reactions that were searched again, with 2.5 times the effort and other random starts, 0 of 263 species and 2 of 32 saddles came out over 4 kJ/mol lower. The largest fall in a barrier was 41 kJ/mol (13%). The reaction enthalpies moved by a mean of 0.1 kJ/mol (0.04%). That leaves out 1 whose repeat hadn't ended.", "products_less_reactants": {"enthalpy_at_298_K_kJ_per_mol": {"ωB97M-V": 400.3, "PBE0-D3(BJ)": 369.9, "r²SCAN-D4": 370.1, "ωB97M(2)": 385.6, "CCSD(T)": 407.6}, "agreement": "The 5 values agree on its sign. They span 38 kJ/mol, or 9% of ωB97M-V's.", "its_parts_kJ_per_mol": {"ωB97M-V electronic energy": 410.3, "spin–orbit shift": 0.0, "PBE0-D3(BJ) zero-point energy": -9.2, "heating to 298 K": -0.8}, "PBE0-D3(BJ)_entropy_at_298_K_J_per_mol_K": 166, "ωB97M-V_Gibbs_energy_at_1_bar_kJ_per_mol": {"298 K": 351, "500 K": 314, "700 K": 278}, "D3(BJ)_dispersion's_part_of_PBE0's_value_kJ_per_mol": 3.8}, "the_broken_bond_in_PBE0-D3(BJ)": {"ligand": "OiPr", "distances_Å": {"Mg–O": 1.76}, "bond_order": 0.31, "relaxed_force_constant_N_per_m": 341, "ligand's_intrinsic_charge_e": -0.88, "ligand's_Bader_charge_e": -0.88, "electronic_energy_to_part_the_unrelaxed_fragments_kJ_per_mol": 384, "their_relaxation_afterwards_kJ_per_mol": {"the rest": 0, "the ligand": -5}}, "ceilings_on_the_rate": {"method": "A rough ceiling, as no path was searched: the equilibrium constant, times the rate at which the two products would rejoin if every collision of hard spheres 5 Å across did so, and at most kT/h. A barrier to rejoining, a change of spin or the need to line up makes the real rate lower, perhaps by powers of ten. It's the forward rate alone, in the high-pressure limit, so a small molecule at a reactor's pressure can be far slower, and a surface far faster. The rates aren't checked against measurements, and an error of 10 kJ/mol changes one 8-fold at 300 °C. The methods share their entropies, whose error can be tenfold too, and isn't in the spread.", "200 °C": {"log10_of_the_rate_per_s": {"ωB97M-V": -25.4, "PBE0-D3(BJ)": -22.1, "r²SCAN-D4": -22.1, "ωB97M(2)": -23.8, "CCSD(T)": -26.2}, "spread_across_methods_in_powers_of_ten": 4.2, "in_ωB97M-V": {"set_by": "the products' parting", "ΔH_kJ_per_mol": 399, "log10_of_the_prefactor_of_exp(−ΔH/RT)_per_s": 18.6}}, "300 °C": {"log10_of_the_rate_per_s": {"ωB97M-V": -17.6, "PBE0-D3(BJ)": -14.9, "r²SCAN-D4": -14.9, "ωB97M(2)": -16.3, "CCSD(T)": -18.3}, "spread_across_methods_in_powers_of_ten": 3.4, "in_ωB97M-V": {"set_by": "the products' parting", "ΔH_kJ_per_mol": 397, "log10_of_the_prefactor_of_exp(−ΔH/RT)_per_s": 18.6}}, "400 °C": {"log10_of_the_rate_per_s": {"ωB97M-V": -12.2, "PBE0-D3(BJ)": -9.8, "r²SCAN-D4": -9.8, "ωB97M(2)": -11.0, "CCSD(T)": -12.8}, "spread_across_methods_in_powers_of_ten": 2.9, "in_ωB97M-V": {"set_by": "the products' parting", "ΔH_kJ_per_mol": 396, "log10_of_the_prefactor_of_exp(−ΔH/RT)_per_s": 18.6}}}, "species": [{"species": "Mg(OiPr)2", "name": "diisopropoxomagnesium", "formula": "C6H14MgO2", "spin": "singlet", "starts_relaxed": {"by the learned potential": 32, "by DFT, until clearly higher": 2}, "in_PBE0-D3(BJ)": {"bonds_to_the_centre": [{"ligand": "OiPr", "count": 2, "distances_Å": {"Mg–O": 1.76}, "bond_order": 0.31, "relaxed_force_constant_N_per_m": 341, "ligand's_intrinsic_charge_e": -0.88}], "angles_degrees": {"O–Mg–O": [179]}, "centre's_charge_e": {"intrinsic": 1.75, "Bader": 1.77}, "dipole_moment_D": 0.0, "highest_filled_level_eV": -7.07, "orbital_gap_eV": 6.02, "zero_point_energy_kJ_per_mol": 512.7, "entropy_at_298_K_J_per_mol_K": 476, "strongest_harmonic_infrared_bands_[cm⁻¹,km/mol]": [[143, 134], [1274, 848], [2951, 130], [3114, 149], [3123, 135]], "atoms_Å": "Mg 0.000 0.000 0.000; C -2.841 2.640 -0.262; C -2.645 1.335 -1.018; C -3.796 0.375 -0.763; O -1.439 0.751 -0.680; H -2.009 3.319 -0.456; H -3.768 3.137 -0.556; H -2.881 2.446 0.814; H -2.637 1.571 -2.095; H -4.752 0.806 -1.072; H -3.643 -0.554 -1.315; H -3.855 0.137 0.302; C 3.706 -1.176 0.024; C 2.595 -1.419 1.034; C 2.303 -2.903 1.182; O 1.451 -0.730 0.676; H 3.906 -0.107 -0.070; H 3.409 -1.557 -0.957; H 4.632 -1.675 0.320; H 2.944 -1.047 2.011; H 3.187 -3.454 1.513; H 1.506 -3.062 1.911; H 1.979 -3.318 0.223"}}, {"species": "Mg(OiPr)", "name": "isopropoxomagnesium", "formula": "C3H7MgO", "spin": "doublet", "⟨S²⟩_in_ωB97M-V": 0.75, "starts_relaxed": {"by the learned potential": 24, "by DFT, until clearly higher": 1}, "in_PBE0-D3(BJ)": {"bonds_to_the_centre": [{"ligand": "OiPr", "count": 1, "distances_Å": {"Mg–O": 1.776}, "bond_order": 0.28, "relaxed_force_constant_N_per_m": 314, "ligand's_intrinsic_charge_e": -0.93}], "centre's_charge_e": {"intrinsic": 0.93, "Bader": 0.9}, "centre's_intrinsic_spin_population": 0.93, "dipole_moment_D": 1.68, "highest_filled_level_eV": -5.43, "orbital_gap_eV": 3.12, "zero_point_energy_kJ_per_mol": 255.5, "entropy_at_298_K_J_per_mol_K": 342, "strongest_harmonic_infrared_bands_[cm⁻¹,km/mol]": [[1057, 48], [1259, 342], [2944, 69], [3114, 78], [3122, 66]], "atoms_Å": "Mg 0.000 0.000 0.000; C 0.495 2.820 -2.651; C -0.205 2.863 -1.301; C 0.441 3.889 -0.382; O -0.207 1.614 -0.712; H 1.543 2.535 -2.518; H 0.020 2.082 -3.300; H 0.463 3.791 -3.151; H -1.247 3.180 -1.475; H -0.072 3.912 0.580; H 0.408 4.892 -0.816; H 1.488 3.625 -0.206"}}, {"species": "OiPr", "name": "isopropoxyl radical", "formula": "C3H7O", "smiles": "CC(C)[O]", "spin": "doublet", "⟨S²⟩_in_ωB97M-V": 0.754}], "run_times": ["search over shapes, conformers and spins, with the learned potential OrbMol-v2, 3 runs (11 to 23 atoms): 14 to 78 s each on 4 vCPUs (AMD EPYC).", "PBE0-D3(BJ) relaxations and vibrations, in the DFT code (23 atoms): 197 s on 8 vCPUs (AMD EPYC).", "single points in four functionals, with PBE0's charges and bond orders, in the DFT code (23 atoms): 114 s on 8 vCPUs (AMD EPYC).", "PBE0-D3(BJ) relaxations and vibrations, in the DFT code, 2 runs (11 to 12 atoms): 35 to 91 s each on 4 vCPUs (AMD EPYC).", "single points in four functionals, with PBE0's charges and bond orders, in the DFT code, 2 runs (11 to 12 atoms): 49 to 74 s each on 4 vCPUs (AMD EPYC, Intel Xeon).", "CCSD(T) in a triple-zeta basis, and MP2 in a quadruple-zeta one, in the DFT code (23 atoms): 570 s on 32 vCPUs (Intel Xeon).", "CCSD(T) in a triple-zeta basis, and MP2 in a quadruple-zeta one, in the DFT code (12 atoms): 151 s on 16 vCPUs (AMD EPYC).", "CCSD(T) in a triple-zeta basis, and MP2 in a quadruple-zeta one, in the DFT code (11 atoms): 95 s on 8 vCPUs (AMD EPYC).", "PBE0-D3(BJ) single points of the two unrelaxed fragments, in the DFT code (11 atoms): 10 s on 8 vCPUs (AMD EPYC)."]}